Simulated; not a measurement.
{"formula": "Ti6ZnAs2", "space_group": "P-62m", "property": "optical response and colour of a metal", "method": {"name": "r²SCAN", "program": "dft", "known_error": "In our tests on 21 metals, its reflectance near 633 nm missed the measured one by 4 percentage points in the median, but by 19 to 28 in copper, TiN and AuAl₂, and in an earlier test by 38 in VN."}, "notes": ["The spectrum is that of independent particles, without local fields or spin–orbit coupling. The free electrons' damping isn't calculated, but taken as 0.1 eV. The transitions between bands are smeared by 0.1 eV, and their lifetimes, which would smooth peaks and dips, are left out.", "A reflectance is a flat surface's at normal incidence, and the colour is that of its mirror reflection in daylight. They and ε are means over polarisations. The film is free-standing and has that mean ε, and the sunlight is AM1.5G. The sphere is far smaller than the wavelength, and a value for a range is a mean over photon energy.", "The lowest plasmon is taken as the first energy at which ε₁ rises through zero with an ε₂ under 2, or under 5 if that zero is sharp. The strongest peak of energy loss can lie far higher. Over 8 eV ε₁ often grazes zero, so the plasmon can be many eV wide, and another zero could have counted. Its energy hasn't been tested against measurement."], "values": {"unscreened_plasma_energy_of_free_electrons_eV": 2.64, "least_unscreened_plasma_energy_over_polarisations_eV": 1.77, "polarisation_of_plasmon_and_onset": "along c", "lowest_plasmon_eV": 18.19, "interband_onset_eV": null, "reflectance_percent": {"450 nm": 49, "550 nm": 48, "633 nm": 55, "650 nm": 56}, "permittivity_at_633_nm": {"ε1": -0.68, "ε2": 21}, "interband_ε2": {"0.5 eV": 33, "0.75 eV": 32, "1 eV": 35, "1.25 eV": 33, "1.5 eV": 29, "2 eV": 20, "3 eV": 15, "5 eV": 6.7}, "plasmonic_quality_−ε1/ε2_at_633_nm": 0.03, "colour_CIELAB": {"L*": 76, "a*": 5, "b*": 1, "C*": 5}, "sunlight_absorbed_by_an_opaque_piece_percent": 45, "daylight_through_a_10_nm_film_percent": 26, "width_of_hyperbolic_range_eV": 0.0, "absorption_of_a_small_sphere_in_water_um2_per_um3": {"400 to 700 nm": 15, "700 to 1350 nm": 4.2}, "mean_interband_ε2_from_800_to_2500_nm": 32}, "structure": {"cell": {"a": 6.883, "c": 3.519}, "sites": [["Ti", "3f", 0.411, 0, 0], ["Ti", "3g", 0.7453, 0, 0.5], ["Zn", "1a", 0, 0, 0], ["As", "2d", "1/3", "2/3", 0.5]], "relaxed_in": "r²SCAN", "starting_structure": "a calculated one from the Alexandria database"}, "ground_state": {"method": "r²SCAN", "program": "dft", "energy_above_hull_meV_per_atom": 39, "magnetic_order": "none"}, "notes_on_the_results": {"notes": ["The free electrons' plasma energy is 2.64 eV (1.8 across c and 3.8 along c). The plasmon is given for light polarised along c, where the crystal conducts best. That polarisation's ε₁ first rises through zero at 0.65 eV, but with an ε₂ of 24 that is too damped to count as a plasmon. The lowest zero that is sharp, or has little loss, is the plasmon at 18.19 eV.", "Up to 8 eV, the mean ε₂ of the transitions between bands has local peaks of 13 at 4.2 eV and 7.9 at 5.4 eV. For light polarised along c, the ε₂ of the transitions between bands is already over 1 at 0.3 eV, the lowest energy that is looked at, so no onset is given. A clear window, in which it stays under 1 just above the plasmon, is looked for only where the plasmon lies under 5 eV.", "Between 0.5 and 5 eV, a small sphere of it in water absorbs with its most prominent peak at 4.80 eV, where its cross-section for each volume is 74 μm² per μm³ and ε is −1.2 + 6.1i for the polarisation that absorbs most. The sphere's plasmon needs ε₁ near −3.5 and a small ε₂.", "From 5.47 eV to 6.24 eV, ε₁ is negative for one polarisation and positive for another, and that is the widest of several such stretches. But to count as hyperbolic it has to be larger in size than ε₂ in both, and no such range is 0.05 eV wide. Within that stretch it comes nearest at 5.85 eV, where ε is 1.1 + 6.9i across c and −1.2 + 7.3i along c."]}, "run_times": {"this_property": ["r²SCAN single point with independent-particle optics (9 atoms, 588 k-points, 132 bands, k·p interpolation between the k-points): 88 s on 4 vCPUs (AMD EPYC)."]}}